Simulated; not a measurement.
{"material": "amorphous SiO₂/largely crystalline HfO₂ with an oxide layer of 50% Ca and 50% Y", "family": "dipole layers between amorphous silica and largely crystalline hafnia", "design": {"dopant": "Ca", "codopant": "Y", "share": 50}, "added_cations_1e14_per_cm2": {"Ca": 3.63, "Y": 3.63}, "method": "Learned potentials made this structure. NEP89 quenched the two films, and PET-MAD relaxed them, and then, with every mass set to 25 u, melted the middle of the stack at 5000 K, held it at 3200 K for 4.5 ps, cooled it to 1400 K in 9 ps and then to 100 K, and relaxed it. r²SCAN at 500 eV (PAW, Γ point, dipole correction) then relaxed it for up to 12 steps, towards 0.12 eV/Å. Atoms tagged 0 stayed where the potentials put them, and those tagged 2 moved as one body. The undoped stacks' and crystalline oxides' values were calculated beforehand in the DFT code, with the same PAW files. A threshold shift is the vacuum step of a blank, which is the same stack with a layer of HfO₂, less this stack's.", "check_against_measurements": "This method missed its check: for six elements, differences between mean shifts were 0.32 V off, where 0.25 was allowed and predicting no change gives 0.44. That supports a large change's direction, and not its size. The other quantities are unchecked. No measured shift was compared for Ca. Measured with Y alone, in other stacks: −0.14 V for 0.1 nm of its oxide, and −0.22 V for 0.7 nm (Zheng et al., IEEE Transactions on Electron Devices, 2022).", "limits": "There is no silicon channel, gate metal or fixed charge, and the layer was put at the interface by hand. The potentials have no explicit long-range electrostatics. PET-MAD's energies favour large dipoles more than r²SCAN's do, so it probably exaggerates differences between layers. The slab's free faces can set its gap. The melt's height is fixed by an assumed volume for each oxide, which the added thickness mostly repeats.", "note": "This is one small glass. Its step scatters from glass to glass by 0.6 to 1.2 V, depending on the layer, so only the mean of many is a prediction. A state's shares are as the DFT code divides it among the atoms, and another division would give other shares.", "zero_of_the_shifts": "The blank only adds HfO₂ to HfO₂, which should shift nothing, yet its vacuum step lies 0.26 ± 0.05 V from that of the stack with no layer, for an unknown cause. So the zero of these shifts is unsure by about that much, and those from the blank were mostly more negative than the measured ones.", "threshold_shift_of_all_cells_V": {"mean": -0.735, "standard_error": 0.08, "cells": 128, "mean_from_the_stack_with_no_layer": -0.47}, "r2SCAN": {"vacuum_step_hafnia_less_silica_eV": -0.804, "slab_gap_eV": 4.4, "highest_filled_state_shares": {"O": 0.95, "Si": 0.0, "Hf": 0.05, "Ca": 0.0, "Y": 0.0}, "lowest_empty_state_shares": {"O": 0.52, "Si": 0.04, "Hf": 0.35, "Ca": 0.06, "Y": 0.03}, "threshold_shift_V": -0.876, "largest_force_left_eV_per_angstrom": 0.075, "dopants": {"Ca": {"effective_coordination_number": 4.85, "oxygen_bond_angstrom": 2.386, "share_of_its_oxygens_on_Si": 0.67, "share_of_its_oxygens_on_Hf": 0.57}, "Y": {"effective_coordination_number": 5.21, "oxygen_bond_angstrom": 2.25, "share_of_its_oxygens_on_Si": 0.68, "share_of_its_oxygens_on_Hf": 0.64}}, "Si_O_Si_bridges": 36, "oxygens_on_one_Si": 24, "O_O_bonds": 0}, "structure_from_the_learned_potentials": {"cell_angstrom": [10.5, 10.5, 29.0], "elements": "O O Si O O Si O Si Si O O O Si O O O O O O O O O O Si O O O O O Si Si O Si Si O O O O Si O O O O Si Si O Si Si Si O O Si Si O Si O O O Si O O O Si O Si O O Si O O O Si O O Hf O O O Hf O Hf O O O O O O Hf O O Hf O O O O O Hf O Hf O Hf O Hf O Hf Hf O Hf Hf Hf O Hf O O Hf O O Hf O Hf O Hf O O O O O O O O Hf Hf O Hf O O O O Hf O Hf O O O Ca Ca O O O O O Ca Y O Y Ca Y O O Y O O", "tags": "101110010000011110111100011001100101111000100010100000101101001000011010121221211211122112111121122211222212222121212122112212211112111222211212111111111111111111", "positions_angstrom": [[7.158, 4.658, 12.504], [4.267, 9.809, 8.815], [1.621, 1.83, 16.238], [9.505, 0.405, 10.975], [3.084, 1.125, 16.505], [1.011, 0.326, 6.768], [6.202, 9.382, 6.894], [9.394, 9.562, 11.879], [4.406, 6.244, 7.236], [1.91, 1.123, 5.666], [3.037, 5.492, 7.627], [6.726, 3.792, 5.207], [10.164, 8.204, 6.655], [1.068, 6.661, 10.162], [0.2, 8.617, 11.702], [5.777, 0.119, 13.58], [9.356, 3.0, 11.54], [7.624, 4.59, 7.625], [2.33, 8.996, 10.31], [9.371, 9.884, 13.46], [2.309, 9.193, 14.379], [2.993, 1.062, 10.263], [8.337, 10.475, 7.885], [10.288, 6.881, 9.196], [7.386, 8.302, 8.933], [2.118, 3.918, 9.452], [8.015, 8.791, 11.477], [5.408, 3.419, 7.488], [9.9, 5.67, 8.19], [1.218, 7.288, 16.842], [6.212, 5.135, 11.284], [10.489, 1.35, 7.473], [3.357, 1.663, 6.193], [1.586, 7.893, 11.202], [8.288, 2.269, 6.553], [2.055, 8.514, 17.596], [2.657, 8.033, 20.014], [2.285, 3.0, 12.635], [7.699, 7.661, 10.372], [9.252, 4.658, 5.703], [2.946, 2.609, 7.474], [0.332, 9.541, 6.042], [0.501, 4.528, 13.584], [2.288, 4.052, 7.802], [7.985, 3.82, 6.235], [8.599, 2.178, 9.189], [8.617, 1.772, 10.786], [4.647, 9.438, 7.274], [2.809, 10.241, 9.384], [0.233, 6.815, 6.02], [1.908, 10.267, 7.992], [6.268, 4.406, 8.478], [8.918, 1.454, 7.791], [4.84, 5.424, 5.87], [1.98, 3.945, 13.956], [10.433, 8.205, 8.269], [4.731, 4.928, 11.857], [6.339, 4.025, 10.034], [7.622, 9.087, 7.548], [9.058, 6.789, 10.244], [4.16, 0.255, 6.421], [5.475, 5.844, 8.445], [6.396, 1.419, 12.832], [4.175, 7.852, 7.027], [10.364, 5.351, 6.658], [8.543, 8.26, 6.495], [1.026, 4.237, 6.801], [6.017, 6.83, 16.082], [6.544, 6.655, 10.849], [4.233, 2.712, 5.277], [7.103, 1.397, 11.329], [5.255, 3.833, 5.892], [7.734, 3.985, 18.678], [6.622, 0.804, 23.733], [6.678, 2.594, 19.727], [6.625, 4.303, 23.743], [1.371, 0.802, 23.734], [0.119, 0.909, 20.067], [2.666, 9.544, 23.364], [7.576, 9.966, 17.601], [3.929, 7.87, 18.478], [9.392, 2.552, 21.974], [5.395, 0.886, 20.122], [8.246, 2.066, 16.664], [2.569, 0.546, 19.496], [9.063, 7.804, 23.786], [6.67, 6.05, 21.781], [5.503, 4.362, 13.934], [4.665, 7.65, 16.487], [6.667, 9.553, 21.776], [1.426, 6.212, 19.682], [0.649, 4.294, 20.016], [4.93, 9.736, 18.236], [3.033, 2.933, 18.571], [6.671, 2.56, 21.779], [0.313, 6.511, 17.948], [9.24, 0.847, 17.999], [1.419, 6.048, 21.781], [2.669, 2.547, 23.367], [6.623, 7.805, 23.735], [6.628, 9.617, 19.422], [5.51, 6.315, 14.584], [7.918, 9.55, 23.36], [4.139, 9.546, 21.974], [0.005, 0.801, 22.26], [7.919, 2.55, 23.364], [0.649, 1.906, 17.571], [7.919, 6.05, 23.366], [2.667, 6.045, 23.369], [0.004, 7.8, 22.26], [3.812, 7.798, 23.791], [0.372, 9.643, 14.771], [3.817, 4.296, 23.793], [7.455, 4.476, 15.047], [5.253, 7.798, 22.264], [0.176, 7.745, 20.24], [4.141, 6.048, 21.981], [6.934, 3.588, 16.764], [1.37, 7.797, 23.736], [0.008, 4.301, 22.264], [5.447, 7.794, 19.932], [1.226, 9.465, 19.652], [9.063, 0.798, 23.785], [9.39, 9.552, 21.968], [3.131, 5.984, 18.592], [3.811, 0.792, 23.787], [1.421, 2.557, 21.78], [7.407, 7.661, 16.034], [7.936, 0.939, 19.556], [5.566, 4.251, 20.211], [4.097, 1.136, 18.345], [5.258, 4.3, 22.268], [5.124, 2.473, 12.769], [1.434, 2.44, 19.62], [1.013, 1.028, 14.975], [4.143, 2.55, 21.98], [1.417, 9.548, 21.777], [9.066, 4.299, 23.787], [5.252, 0.798, 22.261], [7.87, 7.87, 18.995], [8.86, 8.366, 17.305], [1.374, 4.3, 23.742], [5.18, 3.408, 15.638], [9.391, 6.05, 21.977], [3.576, 0.582, 14.208], [3.501, 4.532, 16.896], [9.485, 10.179, 16.15], [2.167, 6.368, 15.95], [7.592, 1.948, 13.8], [5.716, 2.328, 17.953], [3.333, 4.85, 14.146], [0.683, 4.362, 11.151], [6.835, 5.934, 19.5], [1.907, 3.292, 15.518], [8.864, 3.708, 13.623], [7.498, 0.173, 15.261], [3.68, 2.944, 10.965], [2.386, 7.168, 12.344], [10.146, 9.539, 18.405], [3.319, 7.171, 14.313], [0.036, 7.926, 15.884], [6.114, 5.637, 17.242]]}, "structure_after_r2SCAN": {"cell_angstrom": [10.5, 10.5, 29.0], "elements": "O O Si O O Si O Si Si O O O Si O O O O O O O O O O Si O O O O O Si Si O Si Si O O O O Si O O O O Si Si O Si Si Si O O Si Si O Si O O O Si O O O Si O Si O O Si O O O Si O O Hf O O O Hf O Hf O O O O O O Hf O O Hf O O O O O Hf O Hf O Hf O Hf O Hf Hf O Hf Hf Hf O Hf O O Hf O O Hf O Hf O Hf O O O O O O O O Hf Hf O Hf O O O O Hf O Hf O O O Ca Ca O O O O O Ca Y O Y Ca Y O O Y O O", "tags": "101110010000011110111100011001100101111000100010100000101101001000011010121221211211122112111121122211222212222121212122112212211112111222211212111111111111111111", "positions_angstrom": [[7.02, 4.721, 12.477], [4.267, 9.809, 8.815], [1.36, 2.064, 16.124], [9.414, 0.432, 10.926], [2.796, 1.321, 16.406], [1.011, 0.326, 6.768], [6.202, 9.382, 6.894], [9.314, 9.593, 11.823], [4.406, 6.244, 7.236], [1.91, 1.123, 5.666], [3.037, 5.492, 7.627], [6.726, 3.792, 5.207], [10.164, 8.204, 6.655], [1.06, 6.675, 10.162], [0.121, 8.666, 11.618], [5.566, 0.238, 13.518], [9.205, 3.018, 11.572], [7.624, 4.59, 7.625], [2.293, 9.025, 10.276], [9.234, 9.965, 13.383], [2.094, 9.415, 14.319], [2.972, 1.089, 10.245], [8.337, 10.475, 7.885], [10.288, 6.881, 9.196], [7.386, 8.302, 8.933], [2.043, 3.928, 9.425], [7.956, 8.786, 11.458], [5.408, 3.419, 7.488], [9.9, 5.67, 8.19], [0.928, 7.481, 16.714], [6.125, 5.172, 11.222], [10.489, 1.35, 7.473], [3.357, 1.663, 6.193], [1.525, 7.951, 11.171], [8.288, 2.269, 6.553], [1.749, 8.731, 17.449], [2.356, 8.291, 19.882], [2.152, 3.118, 12.597], [7.68, 7.649, 10.361], [9.252, 4.658, 5.703], [2.946, 2.609, 7.474], [0.332, 9.541, 6.042], [0.332, 4.664, 13.445], [2.288, 4.052, 7.802], [7.985, 3.82, 6.235], [8.599, 2.178, 9.189], [8.512, 1.79, 10.785], [4.647, 9.438, 7.274], [2.808, 10.26, 9.377], [0.233, 6.815, 6.02], [1.908, 10.267, 7.992], [6.268, 4.406, 8.478], [8.918, 1.454, 7.791], [4.84, 5.424, 5.87], [1.812, 4.132, 13.865], [10.433, 8.205, 8.269], [4.615, 5.0, 11.72], [6.346, 4.03, 10.024], [7.622, 9.087, 7.548], [9.041, 6.772, 10.23], [4.16, 0.255, 6.421], [5.475, 5.844, 8.445], [6.237, 1.513, 12.77], [4.175, 7.852, 7.027], [10.364, 5.351, 6.658], [8.543, 8.26, 6.495], [1.026, 4.237, 6.801], [5.793, 7.045, 15.976], [6.493, 6.678, 10.801], [4.233, 2.712, 5.277], [6.985, 1.421, 11.285], [5.255, 3.833, 5.892], [7.464, 4.2, 18.598], [6.279, 1.056, 23.596], [6.368, 2.827, 19.61], [6.282, 4.556, 23.606], [1.027, 1.054, 23.597], [-0.226, 1.185, 19.908], [2.323, 9.797, 23.228], [7.315, 10.168, 17.508], [3.626, 8.113, 18.359], [9.049, 2.804, 21.837], [5.058, 1.133, 19.994], [7.967, 2.26, 16.572], [2.243, 0.811, 19.399], [8.72, 8.056, 23.649], [6.327, 6.303, 21.645], [5.313, 4.547, 13.852], [4.428, 7.852, 16.381], [6.324, 9.806, 21.639], [1.115, 6.454, 19.557], [0.321, 4.547, 19.878], [4.629, 9.977, 18.102], [2.725, 3.179, 18.45], [6.328, 2.813, 21.643], [-0.004, 6.743, 17.826], [8.958, 1.066, 17.921], [1.075, 6.3, 21.645], [2.326, 2.8, 23.23], [6.279, 8.057, 23.598], [6.322, 9.849, 19.293], [5.315, 6.506, 14.485], [7.575, 9.803, 23.223], [3.795, 9.799, 21.837], [-0.339, 1.054, 22.123], [7.576, 2.802, 23.227], [0.363, 2.153, 17.434], [7.576, 6.303, 23.23], [2.324, 6.298, 23.232], [-0.339, 8.053, 22.124], [3.469, 8.05, 23.655], [0.164, 9.864, 14.739], [3.474, 4.549, 23.657], [7.235, 4.637, 14.968], [4.91, 8.051, 22.127], [-0.13, 7.987, 20.103], [3.798, 6.301, 21.844], [6.678, 3.779, 16.679], [1.027, 8.05, 23.6], [-0.336, 4.554, 22.127], [5.132, 8.033, 19.8], [0.926, 9.712, 19.539], [8.72, 1.051, 23.648], [9.047, 9.804, 21.831], [2.825, 6.228, 18.472], [3.468, 1.045, 23.65], [1.078, 2.81, 21.643], [7.159, 7.904, 15.918], [7.599, 1.158, 19.445], [5.239, 4.489, 20.067], [3.786, 1.374, 18.26], [4.915, 4.553, 22.131], [4.994, 2.589, 12.692], [1.115, 2.7, 19.483], [0.735, 1.29, 14.853], [3.8, 2.803, 21.843], [1.074, 9.801, 21.641], [8.723, 4.551, 23.65], [4.909, 1.051, 22.125], [7.571, 8.083, 18.889], [8.612, 8.556, 17.232], [1.031, 4.553, 23.605], [4.943, 3.581, 15.518], [9.048, 6.303, 21.841], [3.357, 0.793, 14.107], [3.282, 4.755, 16.82], [9.249, 10.402, 16.079], [1.892, 6.549, 15.85], [7.422, 2.034, 13.751], [5.397, 2.573, 17.84], [3.149, 5.051, 14.042], [0.501, 4.336, 11.092], [6.541, 6.157, 19.394], [1.701, 3.527, 15.439], [8.698, 3.795, 13.638], [7.227, 0.274, 15.211], [3.556, 3.02, 10.94], [2.329, 7.287, 12.332], [9.845, 9.76, 18.32], [3.136, 7.402, 14.301], [-0.249, 8.115, 15.761], [5.874, 5.848, 17.122]]}, "run_times": ["melt and quench of 2 cells with the learned potential PET-MAD, 64 runs (162 atoms): 2,284 to 5,014 s each on 4 vCPUs (AMD EPYC, Intel Xeon).", "r²SCAN relaxation, 128 runs (162 atoms): 101 to 951 s each on 16 vCPUs (AMD EPYC, Intel Xeon).", "HSE06 single point, 4 runs (162 atoms): 421 to 576 s each on 16 vCPUs (AMD EPYC)."]}